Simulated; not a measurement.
{"formula": "Ba2FeAs2O6", "space_group": "C2/m", "property": "band gap", "method": {"name": "HSE06, without phonons or spin–orbit coupling", "program": "dft", "known_error": "In our tests on 44 magnetic insulators of 3d metals, HSE06 missed the measured gap, mostly an edge of absorption, by 0.7 eV on average, and was usually too wide."}, "notes": ["Those differ slightly, which adds to the error of any difference between the runs, and can by itself fail a check.", "The least direct gap is taken within one spin.", "HSE06's band edges were sought on its k-mesh, at points where the ground state's bands lie at or near their edges, and where its own levels pointed to a narrower gap. So a place that symmetry doesn't fix is usually taken from those bands, and is only rough.", "Excitations within a partly filled d shell can absorb light far below this gap.", "Coordinates of k are in the reciprocal axes of the conventional cell.", "The remaining notes are on the crystal's structure and ground state.", "r²SCAN+U can choose the wrong magnetic order, or give one to a crystal that really has none."], "caution": "The crystal's structure or ground state is in some doubt; see the notes after the results.", "values": {"band_gap_eV": 3.0, "gap_type": "between opposite spins", "valence_top_at": "near k = (0.04, 0.58, −0.5)", "conduction_bottom_at": "zone-boundary point k = (0, 0, 0.5)", "least_direct_gap_eV": 3.12, "least_direct_gap_at": "near k = (0.32, 0.16, −0.34)", "sizes_of_the_largest_moments_within_atomic_spheres_μB": {"Fe": 3.45}}, "structure": {"cell": {"a": 9.81, "b": 5.851, "c": 6.961, "beta": 92.38}, "sites": [["Ba", "4i", 0.3293, 0, 0.8286], ["Fe", "2a", 0, 0, 0], ["As", "4i", 0.3354, 0, 0.299], ["O", "4i", 0.1759, 0, 0.1693], ["O", "8j", 0.0888, 0.2728, 0.823]], "relaxed_in": "r²SCAN+U (U = 2.5 eV on Fe)", "starting_structure": "a calculated one from the Alexandria database"}, "ground_state": {"method": "r²SCAN+U", "program": "dft", "energy_above_hull_meV_per_atom": 111, "band_gap_eV": 2.53, "magnetic_order": "ferromagnetic", "kind_of_order_is_decided_in_this_method": false}, "notes_on_the_results": {"notes": ["The valence top is in the minority spin, and the conduction bottom in the other.", "The remaining notes are on the crystal's structure and ground state.", "The magnetic order is undecided, since the lowest states are too close to rank with confidence."]}, "run_times": {"this_property": ["HSE06 single point with band energies (11 atoms, 36 k-points, bands at 8 k-points, spin-polarised): 45 s on 16 vCPUs (AMD EPYC).", "PBEsol+U single point, 2 runs (11 atoms, 18 k-points, spin-polarised): 7 to 10 s each on 4 vCPUs (AMD EPYC).", "PBEsol+U search for the lowest filling of the orbitals (11 atoms, 18 k-points, spin-polarised, light settings): 12 s on 4 vCPUs (AMD EPYC).", "HSE06 single point with band energies (11 atoms, 36 k-points, bands at 8 k-points, spin-polarised): 3.7 min on 16 vCPUs (AMD EPYC).", "Together these used 73 vCPU-minutes."]}}